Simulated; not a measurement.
{"material": "Mo₂B on 3C-SiC(110)", "family": "contacts to silicon carbide", "design": {"semiconductor": "3C-SiC", "face": "(110)", "contact": "Mo2B"}, "name": "Mo₂B on 3C-SiC(110)", "semiconductor": "3C-SiC", "semiconductor_face": "(110)", "contact": "Mo2B", "contact_structure": "relaxed from COD 1511240", "contact_space_group": "I4/mcm", "spin": "none, so any magnetic order is left out", "terminating_element": null, "segregated_element": null, "method": "Periodic cells of alternating semiconductor and contact, each with two interfaces and its own orientation of the contact, which takes the strain. The learned potential PET-MAD chose each cell's endings and arrangement. Our DFT code then relaxed all but the semiconductor's middle in r²SCAN (PAW, 480 eV). A barrier joins r²SCAN's Fermi level to the bulk's HSE06 band edges through the electrostatic potential in that middle, with spin–orbit coupling in the valence edge. It and the interface energy are means of the cell's two interfaces. The interface energy is against the bulk semiconductor and the strained contact, whose strain energy is the learned potential's, at the chemical potentials given, which are in the middle of any range that is left free, and against the pure element for any added atoms. That with no reservoir has each cell at the potentials that favour it least, of those that the two crystals allow. A relaxation has settled once its forces are under 0.12 eV/Å and the next step promises under 0.03 eV, or once they are under 0.35 eV/Å and two steps have gained under 0.03 eV.", "check_against_measurements": {"summary": "This method failed its comparison with measurements on such contacts. Against 8 published barriers of cleanly laid or reacted contacts on bare 6H-SiC, it was 0.39 eV off (root mean square), and 0.18 eV too high on average. Seven more, on oxygen-covered 3C-SiC, were 0.71 eV too low. Over all 15, the difference between two contacts was 0.51 eV off, which is worse than the 0.41 eV of predicting none, and had the right sign in only 12 of 23 pairs that differ by 0.2 eV or more. Most compounds, and interface energies, are unchecked. The calculated gaps are 0.11 to 0.14 eV under the measured ones in Hara's thesis (Kyoto University). So these values are this method's, and aren't known to be a real contact's.", "properties": {}}, "notes": ["with one cell, the barrier is that of the arrangement found, and another search could give a different one", "every interface is clean and at 0 K; the search lets the outer 3 to 4 Å of each crystal mix, which for a reactive metal can take up most or all of the contact, as that may be only 11 Å thick", "the search is short and can miss the lowest arrangement, and the barriers have no image lowering or band bending", "the k-mesh is shifted to leave out the zone's centre, so states at a band's very edge aren't sampled; a negative barrier means that the Fermi level lies in the band, and its size is rough", "VASP supplied the band edges' small steps from the k-mesh to the true extrema, and the spin–orbit shift"], "electron_barrier_eV": 0.55, "hole_barrier_eV": 1.67, "hse06_band_gap_eV": 2.22, "interface_energy_J_per_m2": 2.88, "interface_energy_with_no_reservoir_J_per_m2": 2.98, "values_are": "means over the cells", "cells_without_a_result": 0, "barrier_standard_error_eV": 0.27, "barrier_standard_error_is": "from the 0.27 eV by which such a contact's cells usually scatter", "chemical_potentials_against_the_elements_eV": {"Si": -0.36, "C": -0.36, "Mo": -0.25, "B": -0.49}, "cells": [{"contact_face": "(101)", "contact_strains_percent": [3.3, -3.7], "area_angstrom2": 40.2, "formula": "C39B17Mo32Si39", "electron_barrier_eV": 0.55, "hole_barrier_eV": 1.67, "interface_energy_J_per_m2": 2.88, "k_mesh": [6, 4, 1], "largest_force_eV_per_angstrom": 0.103, "relaxation_settled": true, "thickest_mixed_layer_angstrom": 0.0, "contact_atoms": 49, "contact_atoms_over_3.6_angstrom_from_the_semiconductors": 33, "structure_from_the_learned_potential": {"lattice_angstrom": [[3.079, 4.354, 0.0], [-6.157, 4.354, 0.0], [-1.786, -0.75, 34.889]], "species": ["Mo", "Mo", "B", "B", "Mo", "Mo", "Mo", "Mo", "Mo", "B", "Mo", "B", "C", "Si", "C", "Si", "C", "Si", "Si", "Si", "C", "Si", "C", "C", "C", "C", "C", "Si", "Si", "Si", "Si", "C", "Si", "C", "Si", "C", "Si", "C", "Si", "C", "Si", "C", "Si", "C", "Si", "C", "Si", "C", "Si", "C", "Si", "C", "Si", "C", "Si", "C", "Si", "C", "Si", "C", "Si", "C", "Si", "C", "Si", "C", "Si", "C", "Si", "C", "Si", "C", "Si", "C", "Si", "C", "Si", "C", "C", "Si", "C", "C", "Si", "Si", "Si", "C", "Si", "C", "C", "Si", "B", "Mo", "Mo", "B", "B", "Mo", "Mo", "Mo", "Mo", "B", "B", "Mo", "Mo", "Mo", "Mo", "B", "B", "Mo", "Mo", "Mo", "Mo", "B", "B", "Mo", "Mo", "Mo", "Mo", "B", "B", "Mo", "Mo", "Mo", "Mo", "B", "B", "Mo", "Mo"], "cartesian_positions_angstrom": [[0.227, 2.177, -13.831], [-1.316, 6.514, -13.831], [-3.698, 7.205, -13.77], [-2.175, 2.838, -13.762], [1.244, 4.838, -13.312], [-3.349, 4.874, -13.271], [-5.538, 4.11, -12.147], [-1.031, 4.043, -12.115], [1.595, 2.424, -11.624], [-2.169, 6.129, -11.591], [-3.0, 2.264, -11.575], [-0.81, 1.668, -11.495], [-1.524, 5.48, -10.173], [-3.086, 4.346, -10.088], [-4.666, 5.316, -10.013], [0.195, 4.28, -10.024], [-1.528, 1.238, -9.994], [2.943, 4.34, -9.884], [-1.521, 6.527, -8.524], [-4.649, 6.463, -8.493], [-3.076, 3.291, -8.478], [-1.531, 2.248, -8.449], [0.026, 3.285, -8.445], [-3.109, 7.545, -8.434], [-1.534, 5.447, -6.965], [-1.526, 1.104, -6.933], [-4.636, 5.42, -6.925], [-3.085, 4.363, -6.933], [3.069, 4.329, -6.911], [0.016, 4.375, -6.92], [-1.537, 6.531, -5.399], [-3.076, 3.268, -5.394], [-4.625, 6.524, -5.389], [-3.084, 7.608, -5.38], [-1.534, 2.184, -5.385], [0.004, 3.275, -5.389], [-3.079, 4.354, -3.848], [-1.539, 5.442, -3.848], [-6.157, 4.354, -3.848], [-4.618, 5.442, -3.848], [0.0, 4.354, -3.848], [-1.539, 1.088, -3.848], [-1.539, 6.531, -2.309], [-3.079, 3.265, -2.309], [-4.618, 6.531, -2.309], [-3.079, 7.619, -2.309], [-1.539, 2.177, -2.309], [0.0, 3.265, -2.309], [-3.079, 4.354, -0.77], [-1.539, 5.442, -0.77], [-6.157, 4.354, -0.77], [-4.618, 5.442, -0.77], [0.0, 4.354, -0.77], [-1.539, 1.088, -0.77], [-1.539, 6.531, 0.77], [-3.079, 3.265, 0.77], [-4.618, 6.531, 0.77], [-3.079, 7.619, 0.77], [-1.539, 2.177, 0.77], [0.0, 3.265, 0.77], [-3.079, 4.354, 2.309], [-1.539, 5.442, 2.309], [-6.157, 4.354, 2.309], [-4.618, 5.442, 2.309], [0.0, 4.354, 2.309], [-1.539, 1.088, 2.309], [-1.539, 6.531, 3.848], [-3.079, 3.265, 3.848], [-4.618, 6.531, 3.848], [-3.079, 7.619, 3.848], [-1.539, 2.177, 3.848], [0.0, 3.265, 3.848], [-3.073, 4.368, 5.358], [-1.536, 5.454, 5.404], [-6.159, 4.352, 5.382], [-4.62, 5.44, 5.386], [-0.005, 4.347, 5.404], [-1.541, 1.08, 5.41], [-3.058, 3.263, 6.867], [1.523, 2.177, 6.924], [-3.087, 7.593, 6.926], [-0.012, 3.24, 6.942], [-1.517, 6.541, 6.963], [-1.54, 2.159, 6.976], [-2.983, 4.42, 8.307], [-4.642, 5.422, 8.4], [3.011, 4.359, 8.408], [-1.459, 5.472, 8.502], [1.471, 5.449, 8.546], [-0.002, 4.278, 8.544], [-4.423, 4.619, 9.775], [-3.167, 2.592, 10.09], [1.391, 2.578, 10.194], [-2.52, 7.695, 10.309], [-0.848, 3.251, 10.47], [-2.171, 5.306, 10.703], [-0.804, 0.981, 10.736], [0.167, 4.646, 11.954], [-4.47, 4.62, 11.979], [0.379, 2.311, 12.261], [-1.096, 6.624, 12.312], [-3.459, 7.259, 12.459], [-1.974, 2.924, 12.512], [-0.635, 0.848, 13.794], [-2.196, 5.194, 13.81], [-4.562, 5.833, 13.944], [0.03, 5.83, 13.93], [0.386, 3.477, 14.362], [-4.239, 3.475, 14.395], [-1.85, 2.723, 15.537], [-3.392, 7.077, 15.543], [1.588, 4.725, 16.009], [-3.027, 4.723, 16.023], [-0.801, 5.372, 16.118], [0.733, 1.021, 16.12], [0.427, 3.306, 17.419], [-4.192, 3.305, 17.424], [2.645, 3.961, 17.512], [-1.974, 3.961, 17.511], [-1.603, 1.61, 17.997], [-3.142, 5.966, 18.0], [-0.762, 5.187, 19.158], [-5.377, 5.187, 19.157], [-0.398, 2.826, 19.638], [-1.939, 7.19, 19.66], [-2.801, 3.502, 19.73], [1.824, 3.505, 19.728]]}, "structure_relaxed_in_r2scan": {"lattice_angstrom": [[3.079, 4.354, 0.0], [-6.157, 4.354, 0.0], [-1.861, -0.776, 34.876]], "species": ["Mo", "Mo", "B", "B", "Mo", "Mo", "Mo", "Mo", "Mo", "B", "Mo", "B", "C", "Si", "C", "Si", "C", "Si", "Si", "Si", "C", "Si", "C", "C", "C", "C", "C", "Si", "Si", "Si", "Si", "C", "Si", "C", "Si", "C", "Si", "C", "Si", "C", "Si", "C", "Si", "C", "Si", "C", "Si", "C", "Si", "C", "Si", "C", "Si", "C", "Si", "C", "Si", "C", "Si", "C", "Si", "C", "Si", "C", "Si", "C", "Si", "C", "Si", "C", "Si", "C", "Si", "C", "Si", "C", "Si", "C", "C", "Si", "C", "C", "Si", "Si", "Si", "C", "Si", "C", "C", "Si", "B", "Mo", "Mo", "B", "B", "Mo", "Mo", "Mo", "Mo", "B", "B", "Mo", "Mo", "Mo", "Mo", "B", "B", "Mo", "Mo", "Mo", "Mo", "B", "B", "Mo", "Mo", "Mo", "Mo", "B", "B", "Mo", "Mo", "Mo", "Mo", "B", "B", "Mo", "Mo"], "cartesian_positions_angstrom": [[0.212, 2.265, -13.808], [-1.327, 6.585, -13.824], [-3.717, 7.251, -13.735], [-2.18, 2.867, -13.73], [1.238, 4.885, -13.265], [-3.35, 4.897, -13.284], [-5.558, 4.157, -12.163], [-1.138, 4.056, -12.024], [1.563, 2.43, -11.603], [-2.226, 6.179, -11.589], [-2.995, 2.193, -11.524], [-0.786, 1.66, -11.466], [-1.576, 5.563, -10.228], [-3.086, 4.35, -10.084], [-4.691, 5.294, -10.013], [0.346, 4.156, -10.071], [-1.524, 1.259, -9.988], [2.902, 4.296, -9.89], [-1.522, 6.53, -8.525], [-4.659, 6.451, -8.492], [-3.078, 3.296, -8.468], [-1.532, 2.257, -8.44], [0.024, 3.288, -8.439], [-3.113, 7.534, -8.421], [-1.536, 5.448, -6.965], [-1.52, 1.103, -6.932], [-4.638, 5.416, -6.919], [-3.087, 4.364, -6.927], [3.071, 4.324, -6.906], [0.017, 4.38, -6.927], [-1.536, 6.535, -5.399], [-3.071, 3.268, -5.389], [-4.629, 6.525, -5.388], [-3.088, 7.605, -5.375], [-1.529, 2.182, -5.387], [0.003, 3.28, -5.391], [-3.079, 4.354, -3.848], [-1.539, 5.442, -3.848], [-6.157, 4.354, -3.848], [-4.618, 5.442, -3.848], [0.0, 4.354, -3.848], [-1.539, 1.088, -3.848], [-1.539, 6.531, -2.309], [-3.079, 3.265, -2.309], [-4.618, 6.531, -2.309], [-3.079, 7.619, -2.309], [-1.539, 2.177, -2.309], [0.0, 3.265, -2.309], [-3.079, 4.354, -0.77], [-1.539, 5.442, -0.77], [-6.157, 4.354, -0.77], [-4.618, 5.442, -0.77], [0.0, 4.354, -0.77], [-1.539, 1.088, -0.77], [-1.539, 6.531, 0.77], [-3.079, 3.265, 0.77], [-4.618, 6.531, 0.77], [-3.079, 7.619, 0.77], [-1.539, 2.177, 0.77], [0.0, 3.265, 0.77], [-3.079, 4.354, 2.309], [-1.539, 5.442, 2.309], [-6.157, 4.354, 2.309], [-4.618, 5.442, 2.309], [0.0, 4.354, 2.309], [-1.539, 1.088, 2.309], [-1.539, 6.531, 3.848], [-3.079, 3.265, 3.848], [-4.618, 6.531, 3.848], [-3.079, 7.619, 3.848], [-1.539, 2.177, 3.848], [0.0, 3.265, 3.848], [-3.077, 4.373, 5.353], [-1.537, 5.455, 5.406], [-6.161, 4.353, 5.387], [-4.624, 5.442, 5.388], [-0.005, 4.352, 5.396], [-1.542, 1.086, 5.41], [-3.068, 3.272, 6.859], [1.518, 2.178, 6.929], [-3.086, 7.595, 6.934], [-0.01, 3.25, 6.921], [-1.518, 6.539, 6.973], [-1.54, 2.181, 6.96], [-2.986, 4.408, 8.322], [-4.656, 5.433, 8.409], [2.979, 4.345, 8.43], [-1.446, 5.45, 8.516], [1.464, 5.485, 8.533], [0.034, 4.258, 8.539], [-4.45, 4.627, 9.778], [-3.179, 2.578, 10.111], [1.315, 2.614, 10.216], [-2.573, 7.721, 10.321], [-0.924, 3.308, 10.513], [-2.222, 5.33, 10.744], [-0.882, 1.025, 10.719], [0.133, 4.64, 12.008], [-4.521, 4.608, 11.986], [0.336, 2.276, 12.281], [-1.157, 6.647, 12.301], [-3.523, 7.246, 12.483], [-2.014, 2.891, 12.572], [-0.658, 0.852, 13.812], [-2.196, 5.215, 13.812], [-4.561, 5.8, 13.993], [0.053, 5.784, 14.036], [0.34, 3.425, 14.373], [-4.285, 3.441, 14.384], [-1.91, 2.771, 15.575], [-3.454, 7.125, 15.575], [1.464, 4.781, 15.958], [-3.147, 4.762, 15.963], [-0.899, 5.373, 16.155], [0.636, 1.022, 16.149], [0.385, 3.348, 17.418], [-4.233, 3.342, 17.429], [2.623, 3.946, 17.584], [-2.004, 3.942, 17.578], [-1.663, 1.598, 18.009], [-3.206, 5.956, 17.98], [-0.857, 5.24, 19.176], [-5.449, 5.246, 19.183], [-0.498, 2.883, 19.62], [-2.049, 7.233, 19.622], [-2.895, 3.501, 19.754], [1.735, 3.506, 19.746]]}}], "notes_on_the_results": {"notes": ["the search could add or remove atoms at the chemical potentials given, as if from a reservoir, and the interface energy includes what that gained; had the two crystals been their only source, with pure elements left over, the same cells would give 2.98 J/m², or less if those elements reacted in turn"]}, "run_times": ["structure search with the learned potential PET-MAD (127 atoms): 666 s on 16 vCPUs (AMD EPYC).", "r²SCAN relaxation in our DFT code (127 atoms): 427 s on 16 vCPUs (Intel Xeon).", "r²SCAN single point in our DFT code (127 atoms): 363 s on 16 vCPUs (Intel Xeon)."]}